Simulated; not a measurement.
{"formula": "YF3", "space_group": "P-3c1", "property": "pair of antisites", "of": {"defect": "F and Y on each other's sites", "charge": 0}, "method": {"name": "r²SCAN supercell, relaxed in a fixed cell", "program": "dft", "known_error": "It wasn't checked against measurement; in seven tests a larger cell changed it by up to 0.34 eV, and may change it by more where the two atoms aren't neighbours or leave their sites."}, "notes": ["Only the neutral defect was calculated, though in a crystal with a gap a charged one may cost less.", "An element's sites are numbered in the order in which the structure lists them.", "The remaining notes are on the crystal's structure and ground state.", "A real form can lie above another if it is made at high pressure or temperature. DFT can also misrank two forms, as r²SCAN puts rutile above anatase, and hcp Co above bcc.", "The gap of a halide in r²SCAN is typically 25 to 35% too narrow, by our tests."], "values": {"energy_to_exchange_two_nearby_atoms_eV": null}, "structure": {"cell": {"a": 6.765, "c": 6.95}, "sites": [["Y", "6f", 0.3458, 0, 0.25], ["F", "2a", 0, 0, 0.25], ["F", "4d", "1/3", "2/3", 0.1822], ["F", "12g", 0.0675, 0.3742, 0.9211]], "relaxed_in": "r²SCAN", "starting_structure": "a calculated one from the Materials Project"}, "ground_state": {"method": "r²SCAN", "program": "dft", "energy_above_hull_meV_per_atom": 27, "magnetic_order": "none"}, "notes_on_the_results": {"notes": ["Its energy isn't settled. Of the 8 atoms over 4.8 Å away, it moves 1 by more than the 0.5 Å that is allowed. The largest such move is F's 0.50 Å, so the supercell may be too small for it, or the crystal unstable. In a supercell of 72 atoms that repeats every 9.7 Å, the calculation gave 7.95 eV for the exchange of F1–Y (4.43 Å). A lone swap's energy in this crystal may be very different, so nothing here counts as a value.", "The remaining notes are on the crystal's structure and ground state.", "The crystal lies 27 meV per atom above another structure of this formula, a measured one (COD 4124705) in space group Pnma."]}, "run_times": {"this_property": ["The learned potential PET-OMat, relaxations of a supercell with an antisite pair, 2 runs (72 atoms, 4 defect positions): 52 to 59 s each on 16 vCPUs (Intel Xeon).", "r²SCAN relaxation in a fixed cell, 9 runs (72 atoms, 9 k-points): from 32 s (8 steps) to 2.3 min (26 steps) on 16 vCPUs (AMD EPYC), summing to 15 min.", "r²SCAN single point, 17 runs (72 atoms): from 26 s to 47 s (both of those: 9 k-points, spin-polarised) on 16 vCPUs (AMD EPYC), summing to 9.8 min.", "r²SCAN single point, 2 runs (24 atoms): 4 s (3×3×3 k-mesh) and 12 s (81 k-points) on 4 vCPUs (AMD EPYC).", "Together these used 7.2 vCPU-hours.", "Its runs, timed or not, include those on the perfect crystal."]}}